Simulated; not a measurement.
{"formula": "Bi2Te3", "space_group": "P-3m1", "property": "shifts of the vibrations at Γ with pressure", "method": {"name": "harmonic modes at Γ, from force constants by displacements in r²SCAN+rVV10, in cells with 2% less and more volume, with the shape and atoms relaxed", "program": "The DFT code, with our own scripts for the modes and their slopes", "known_error": "In our tests on 14 insulators without moments, half of 62 measured slopes, all under 10 cm⁻¹ per GPa, were met within 0.4, and nine in ten within 1.1."}, "notes": ["A Grüneisen parameter is −d ln ν/d ln V, and a slope is that times the frequency over the bulk modulus, both at zero pressure and 0 K.", "Under 50 cm⁻¹ neither a Grüneisen parameter nor a slope counts as a value, since a small error in the forces can change them much.", "In our tests, two codes' Grüneisen parameters differed by up to 0.15 for lines above 170 cm⁻¹, and mostly by up to 0.4 for those from 90 to 150, and none under 90 was compared. For a line near 90 cm⁻¹ that pressure softens fast, they were −5.9 and −4.4.", "Polar modes are taken at their transverse frequencies.", "The vibrations are calculated without spin–orbit coupling, which can shift them with such heavy atoms.", "The remaining notes are on the crystal's structure and ground state.", "The ground state's two gaps alone don't show whether spin–orbit coupling has inverted the bands.", "Without spin–orbit coupling, the gap in r²SCAN+rVV10 of a compound of Pb, Bi or Po can be far wider than the real one, as it is in PbTe and Bi₂Te₃.", "With spin–orbit coupling a gap in r²SCAN+rVV10 is usually too narrow, unless the bands are inverted, so it needn't be nearer the real one than the gap without."], "values": {"highest_mode_slope_cm-1_per_GPa": 2.9, "highest_mode_gruneisen_parameter": 0.6, "least_gruneisen_parameter_of_modes_from_50_cm-1": 0.5, "modes": [{"frequency_cm-1": 39, "symmetry": "Eg", "allowed_in": "Raman", "gruneisen_parameter": null, "slope_cm-1_per_GPa": null, "kinetic_energy_and_motion": "Bi 71%, Te 29%"}, {"frequency_cm-1": 63, "symmetry": "A1g", "allowed_in": "Raman", "gruneisen_parameter": 2.2, "slope_cm-1_per_GPa": 5.1, "kinetic_energy_and_motion": "Bi 54%, Te 46%"}, {"frequency_cm-1": 70, "symmetry": "Eu", "allowed_in": "infrared", "gruneisen_parameter": 2.4, "slope_cm-1_per_GPa": 6.1, "kinetic_energy_and_motion": "Te 56%, Bi 44%; stretches Bi–Te"}, {"frequency_cm-1": 103, "symmetry": "Eu", "allowed_in": "infrared", "gruneisen_parameter": 0.5, "slope_cm-1_per_GPa": 1.8, "kinetic_energy_and_motion": "Te 96%"}, {"frequency_cm-1": 106, "symmetry": "Eg", "allowed_in": "Raman", "gruneisen_parameter": 0.5, "slope_cm-1_per_GPa": 2.1, "kinetic_energy_and_motion": "Te 71%, Bi 29%"}, {"frequency_cm-1": 113, "symmetry": "A2u", "allowed_in": "infrared", "gruneisen_parameter": 0.6, "slope_cm-1_per_GPa": 2.4, "kinetic_energy_and_motion": "Te 97%; stretches Bi–Te"}, {"frequency_cm-1": 139, "symmetry": "A2u", "allowed_in": "infrared", "gruneisen_parameter": 0.5, "slope_cm-1_per_GPa": 2.5, "kinetic_energy_and_motion": "Te 55%, Bi 45%; stretches Bi–Te"}, {"frequency_cm-1": 147, "symmetry": "A1g", "allowed_in": "Raman", "gruneisen_parameter": 0.6, "slope_cm-1_per_GPa": 2.9, "kinetic_energy_and_motion": "Te 54%, Bi 46%"}], "bulk_modulus_GPa": 28, "percent_change_of_axes_for_1_percent_of_volume": {"a": 0.23, "c": 0.54}}, "measured": ["Measured on Bi2Te3 (R-3m): bulk modulus 28.1 GPa (powder, equation-of-state fit below 3.2 GPa).", "Measured on Bi2Te3 (R-3m): bulk modulus 37.4 GPa (at room temperature)."], "structure": {"cell": {"a": 4.376, "c": 10.745}, "sites": [["Bi", "2d", "1/3", "2/3", 0.1907], ["Te", "1a", 0, 0, 0], ["Te", "2d", "1/3", "2/3", 0.6492]], "relaxed_in": "r²SCAN+rVV10", "starting_structure": "a calculated one from the Alexandria database"}, "ground_state": {"method": "r²SCAN+rVV10", "program": "dft", "energy_above_hull_meV_per_atom": 0, "magnetic_order": "none"}, "notes_on_the_results": {"notes": ["A separate calculation of its harmonic spectrum, by frozen waves, found no imaginary mode at its own wavevectors.", "The remaining notes are on the crystal's structure and ground state.", "The crystal's relaxation began in space group C2/m with 5 atoms in the primitive cell, and ended within 0.03 Å of the higher symmetry of space group P-3m1."]}, "run_times": {"this_property": ["r²SCAN+rVV10 relaxation in a fixed cell, 9 runs (5 atoms, 243 k-points): from 7 s (1 step) to 22 s (4 steps) on 16 vCPUs (AMD EPYC), summing to 1.9 min.", "r²SCAN+rVV10 finite-difference Γ-point phonons with their ground state, 4 runs (5 atoms): from 40 s (120 k-points) to 2.3 min (484 k-points) on 16 vCPUs, summing to 5.5 min.", "Together these used 2.0 vCPU-hours."]}}